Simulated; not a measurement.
{"formula": "LaZrSb", "space_group": "I4/mmm", "property": "a calculation that gave no result", "of": {"calculation": "magnetocrystalline anisotropy", "settings": {"functional": "r2SCAN", "self-consistent": false}}, "method": {"name": "magnetocrystalline anisotropy, for the crystal as relaxed in r²SCAN+rVV10", "program": "dft"}, "notes": ["The remaining notes are on the crystal's structure and ground state.", "r²SCAN+rVV10 can give a metal moments that are too large, or that the real one lacks, and can choose the wrong order."], "structure": {"cell": {"a": 4.366, "c": 17.593}, "sites": [["La", "4e", 0, 0, 0.1786], ["Zr", "4c", 0, 0.5, 0], ["Sb", "4e", 0, 0, 0.3786]], "relaxed_in": "r²SCAN+rVV10", "starting_structure": "a calculated one from the Alexandria database"}, "ground_state": {"method": "r²SCAN+rVV10", "program": "dft", "energy_above_hull_meV_per_atom": 51, "magnetic_order": "antiferromagnetic"}, "notes_on_the_results": {"notes": ["The anisotropy is not settled, since the spins' response to spin–orbit coupling could not be solved."]}, "run_times": {"this_calculation": ["r²SCAN single point with force-theorem magnetic anisotropy, stopped by an error (12 atoms, 144 k-points, spin-polarised): 28 s on 16 vCPUs (AMD EPYC)."]}}